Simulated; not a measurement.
{"formula": "InSe", "space_group": "I4/mmm", "property": "phonon-limited electrical resistivity", "method": {"name": "An attempt at harmonic phonons and their coupling to the electrons by linear response in r²SCAN, without spin–orbit coupling", "program": "dft", "known_error": "In our tests, several metals that have been made had an imaginary phonon in PBEsol, and of the 48 that didn't, three had one in r²SCAN."}, "caution": "The crystal's structure or ground state is in some doubt; see the notes after the results.", "values": {"resistivity_300K_microohm_cm": null}, "structure": {"cell": {"a": 4.173, "c": 11.504}, "sites": [["In", "4e", 0, 0, 0.1228], ["Se", "4e", 0, 0, 0.3528]], "relaxed_in": "r²SCAN", "starting_structure": "a calculated one from the Materials Cloud three-dimensional crystals database, as copied in the data set Massive Atomic Diversity"}, "ground_state": {"method": "r²SCAN", "program": "dft", "energy_above_hull_meV_per_atom": 76, "magnetic_order": "none"}, "notes_on_the_results": {"notes": ["No value is given. In r²SCAN it has an imaginary harmonic phonon, of 4.4i meV at Γ. The crystal may distort, or be held by its atoms' own motion, or the functional may be wrong. A mode this small can also come from too few k-points. Over the two modes of that frequency, In has 100% of the atoms' mean square displacement. That displacement is 100% in the plane of a and b. Of the mean square motion between In and its nearest neighbours (In and Se), nearly all is across the bonds. The run stops at the first plainly imaginary phonon, so any that it hadn't reached may be more so.", "The remaining notes are on the crystal's structure and ground state.", "The crystal lies 76 meV per atom above another structure of this formula, one from the Materials Project in space group P6_3/mmc.", "The ground state's bands, in r²SCAN, touch or overlap only slightly, and that functional can close a real gap."]}, "run_times": {"this_property": ["r²SCAN single point (4 atoms, 100 k-points): 4 s on 4 vCPUs (Intel Xeon).", "r²SCAN relaxation (4 atoms, 400 k-points, 4 steps): 27 s on 4 vCPUs (Intel Xeon).", "r²SCAN relaxation (4 atoms, 2,048 k-points, 4 steps): 22 s on 16 vCPUs (Intel Xeon).", "r²SCAN DFPT electron–phonon coupling with its ground state, Boltzmann resistivity and Eliashberg equations, stopped early after an imaginary phonon (4 atoms, 432 k-points, 16-point q-mesh): 88 s on 16 vCPUs (AMD EPYC).", "Together these used 31 vCPU-minutes."]}}